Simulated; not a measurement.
{"formula": "GaAlO3", "space_group": "R32", "property": "orbital make-up of the electronic states", "method": {"name": "r²SCAN, with Löwdin's projections of the states", "program": "our DFT code", "known_error": "In our tests on 61 crystals, our DFT code and VASP agreed within 0.05 eV on a centre and 1 point on a share nine times in ten, but another choice of orbitals often changes a share by 10 to 60% of itself, and typically moves a centre by 0.1 eV, or by 0.3 for an early metal's d and 0.7 for a metal's p."}, "notes": ["Our DFT code projects the states on free atoms' orbitals, made orthogonal by Löwdin's method, and our own script averages over energy, so counts and shares are approximate.", "A shell's centre is the mean energy of the middle 80% of its filled states, over all its element's atoms, and its marks are the means around their 10% and 90% points. Its count includes its share of the bonds, so a formally empty shell has one too.", "What a shell has below the lowest energy that is counted, as in the 2s bands of N, O and F, is left out, so its count can be short.", "Energies are from the valence-band top, and states are counted down to −12 eV, or −17 for Ga 4s. A shell may have gaps between its marks, so its centre is a mean and needn't be a level. Weight in a distant band can pull a mark far out, and the centre too.", "The shares of the highest filled and the lowest empty state are means over any states that are degenerate with them. Those within 0.3 eV can differ, since a flatter band nearby can outweigh that state.", "The remaining notes are on the crystal's structure and ground state.", "The gap in r²SCAN is typically 20 to 30% too narrow, by our tests."], "caution": "Some of these results are doubtful; see the notes after them.", "values": {"filled_shells": {"Ga 4s": {"electrons_per_atom": 0.5, "centre_eV": -5.69, "lower_mark_eV": -6.7, "upper_mark_eV": -2.6}, "Ga 4p": {"electrons_per_atom": 0.7, "centre_eV": -3.63, "lower_mark_eV": -5.7, "upper_mark_eV": -1.4}, "Al 3p": {"electrons_per_atom": 0.6, "centre_eV": -3.49, "lower_mark_eV": -5.7, "upper_mark_eV": -1.4}, "O 2p": {"electrons_per_atom": 5.0, "centre_eV": -2.39, "lower_mark_eV": -5.6, "upper_mark_eV": -0.4}}, "shares_within_0.3_eV_of_the_valence_band_top_percent": {"O 2p": 96, "Ga 4p": 1, "the rest": 3}, "shares_within_0.3_eV_of_the_conduction_band_bottom_percent": {"Ga 4s": 39, "O 2p": 7, "Ga 4p": 2, "Al 3p": 1, "the rest": 50}, "shares_of_the_highest_filled_state_percent": {"O 2p": 98, "the rest": 2}, "shares_of_the_lowest_empty_state_percent": {"Ga 4s": 41, "O 2p": 4, "Ga 4p": 1, "the rest": 54}}, "structure": {"cell": {"a": 4.876, "c": 13.212}, "sites": [["Ga", "6c", 0, 0, 0.1043], ["Al", "6c", 0, 0, 0.3971], ["O", "9d", 0.3165, 0, 0], ["O", "9e", 0.7055, 0, 0.5]], "relaxed_in": "r²SCAN", "starting_structure": "an ordered model of a disordered alloy, made by putting other elements into a structure from the Materials Project or the Crystallography Open Database and relaxing it with the learned potential PET-OMat"}, "ground_state": {"method": "r²SCAN", "program": "our DFT code", "energy_above_hull_meV_per_atom": 20, "magnetic_order": "none"}, "notes_on_the_results": {"notes": ["The rest of the states lies in shells that aren't named, such as most elements' outer s, or in no orbital, as between the atoms. At the conduction-band bottom it is so large that the named shells are a poor description."]}, "run_times": {"this_property": ["Our DFT code, r²SCAN single point with density of states (10 atoms, 6×6×6 k-mesh, 14×14×14 k-mesh for the density of states): 8 s on 16 vCPUs (AMD EPYC)."]}}